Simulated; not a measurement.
{"material": "Fm-3m Fe₃Al(110) on Im-3m V(110)", "family": "joints between two conductors", "design": {"substrate": "V", "film": "Fe3Al", "fit": 1}, "method": "One abrupt interface between two stoichiometric slabs in vacuum, at 0 K, with the film strained to the substrate. Indices are on the axes of each space group's standard setting. Each crystal was relaxed beforehand in r²SCAN+rVV10 in VASP. The learned potential PET-MAD ranked its faces and endings, and with D3 chose the arrangement, and but for magnetic metals and some other magnets set the film's thinning and inner displacements and each slab's far face, which DFT holds as they are. r²SCAN+rVV10 in our DFT code (PAW, 480 eV, dipole correction) relaxed up to 6 Å on each side of the interface, and the same atoms of each slab alone, for up to three pairs of endings. The values are those of the pair with the highest work of separation less the cost of its two cuts, which is the potential's less what the bare slabs gain in DFT.", "check_against_measurements": {"summary": "The works were compared with published values for 30 pairs. The 6 pairs of solid elements, whose values rest on estimated surface energies, were 0.27 J/m² off (root mean square), but the 24 of a metal on a carbide, nitride or boride, mostly measured as liquid drops and then raised by 28% (the median by which the solid metals' calculated surface energies exceed their liquids' measured surface tensions), were 1.3 J/m² too high on average, and their differences hardly beat predicting none (1.15 against 1.26 J/m²). The work functions of 41 faces, nearly all of elements, were 0.31 eV off, and 0.11 eV too low on average. Works between other compounds, and the distance, are unchecked. About a fifth of the library was added after this comparison: most of its magnets, ordered alloys and semimetals, every crystal of over 24 atoms, and those with Pr, Nd or a noble gas.", "properties": {"work of separation": {"bar": "missed, with an error in a change of 1.18 J/m², against a bar of 0.45 and 1.44 for predicting no change", "least_change_taken_as_resolved": "1.45 J/m²"}, "contact potential": {"bar": "missed, with an error in a change of 0.41 eV, against a bar of 0.30 and 0.82 for predicting no change", "least_change_taken_as_resolved": "0.45 eV"}}}, "warnings": ["r²SCAN often makes a magnetic metal's moments too large, as it may Fe₃Al's.", "V is taken to have no magnetic order, and so has no spin here, whether or not r²SCAN would give it a moment.", "Nothing tests how far the two crystals would react in time, or whether this interface could be grown. Other faces, endings or oxygen contents can give very different values."], "substrate": {"formula": "V", "space_group": "Im-3m", "lattice_lengths_A": [2.979, 2.979, 2.979], "face": "(110)", "cells_in_the_ending": 1, "outer_planes_before_relaxing": "V, V at 2.1 Å", "bare_work_function_eV": 4.97}, "film": {"formula": "Fe3Al", "space_group": "Fm-3m", "lattice_lengths_A": [5.755, 5.755, 5.755], "face": "(110)", "cells_in_the_ending": 1, "outer_planes_before_relaxing": "Fe₃Al, Fe₃Al at 2.0 Å", "on_the_relaxed_bare_face": "each element's outermost atom lies at a depth of 0.0 Å for Al and 0.0 Å for Fe", "note": "The lattice lengths are the unstrained crystal's, and the bare levels the strained film's.", "bare_work_function_eV": 4.71}, "fit": "1 cell of Fe₃Al(110) on 4 of V(110), with [1-10] along [1-10], in 25.1 Å² and 48 atoms; the film is strained by +3.5% and +3.5% in the plane and −3.9% along its normal", "values": {"work_of_separation_J_per_m2": 5.67, "shortest_distance_across_A": 2.44, "contact_potential_eV": -0.26}, "standard_errors": {}, "definitions": {"work_of_separation_J_per_m2": "The energy to part the interface into two relaxed slabs, with the film still strained.", "shortest_distance_across_A": "The shortest distance between an atom of the substrate and one of the film.", "contact_potential_eV": "The film's work function less the substrate's, on the bare faces that join."}, "search": ["the learned potential PET-MAD, with D3's dispersion, relaxed 32 placings, and has a work of separation of 6.94 J/m² for this one", "Fe₃Al ends, before relaxing and in one cell of its face, in Fe₃Al, Fe₃Al at 2.0 Å", "the potential has no spin, and was given Cr in place of Fe", "in the search, magnetic Fe₃Al kept its bulk's structure throughout"], "other_endings": [], "bonding": "shortest distance across 2.44 Å (Fe–V, the film's atom first); contacts within 1.17 times their covalent radii and 0.7 Å of both atoms' shortest: Fe–V 47.8 per nm² at 2.44–2.96 Å, Al–V 15.9 per nm² at 2.62–2.94 Å", "magnetism": ["bulk Fe₃Al is ferromagnetic, with 2.6 µB on Fe and 7.3 µB for each formula unit, which came lowest from 10 collinear starts in VASP's r²SCAN before it was relaxed, by 131 meV for each magnetic atom; longer and non-collinear orders weren't tried, and the real crystal's may differ", "in our DFT code's spheres, which differ from VASP's, its magnetic atoms nearest the interface have 2.4 to 2.5 µB on Fe, against 2.8 to 3.0 µB on Fe at the bare face; inside the slab they have 2.6 to 2.7 µB on Fe", "with spins started as in the bulk, the joined cell has 43.3 µB, and its parts 47.0"], "moments_of_the_structures_atoms_bohr_magnetons": [0.83, 0.03, 0.54, -0.38, -0.31, -0.5, 1.24, -0.24, -0.46, -0.37, -0.14, -0.7, -0.84, -0.0, -0.62, 0.1, -0.08, 0.54, -1.25, 0.17, 0.46, 0.63, 0.39, -0.78, 2.95, 2.94, 2.94, -0.12, 2.69, 2.63, 2.63, -0.11, 2.69, 2.65, 2.65, -0.11, 2.67, 2.67, 2.66, -0.11, 2.73, 2.63, 2.62, -0.11, 2.51, 2.45, 2.5, -0.07], "structure": {"cell_A": [[-3.44, 2.432, 0.0], [-3.44, -4.864, 0.0], [0.0, 0.0, 35.84]], "symbols": "V V V V V V V V V V V V V V V V V V V V V V V V Fe Fe Fe Al Fe Fe Fe Al Fe Fe Fe Al Fe Fe Fe Al Fe Fe Fe Al Fe Fe Fe Al", "substrate_atoms": 24, "positions_from_the_learned_potential_A": [[-3.44, -1.23, 6.84], [-4.3, -2.44, 8.8], [-3.44, -1.22, 10.94], [-4.3, -2.43, 13.03], [-3.44, -1.22, 15.12], [-4.33, -2.48, 17.15], [-4.3, 1.2, 6.84], [-5.16, -0.01, 8.8], [-4.3, 1.21, 10.94], [-5.16, 0.0, 13.01], [-4.3, 1.21, 15.13], [-5.16, -0.01, 17.37], [-1.72, 1.2, 6.84], [-2.58, -0.01, 8.8], [-1.72, 1.21, 10.94], [-2.58, -0.0, 13.04], [-1.72, 1.21, 15.08], [-2.56, 0.03, 17.16], [-6.02, -1.23, 6.84], [-3.44, 2.42, 8.8], [-6.02, -1.22, 10.94], [-6.88, -2.43, 13.01], [-6.02, -1.21, 15.13], [-3.44, 2.42, 17.28], [-5.16, -0.01, 29.0], [-2.58, -0.01, 29.0], [-4.3, -2.44, 29.0], [-3.44, 2.42, 29.0], [-1.72, 1.21, 27.05], [-6.02, -1.23, 27.05], [-4.3, 1.21, 27.05], [-3.44, -1.23, 27.05], [-5.16, -0.01, 25.09], [-2.58, -0.01, 25.09], [-4.3, -2.44, 25.09], [-3.44, 2.42, 25.09], [-1.72, 1.21, 23.14], [-6.02, -1.23, 23.14], [-4.3, 1.21, 23.14], [-3.44, -1.23, 23.14], [-5.16, -0.01, 21.18], [-2.58, -0.01, 21.18], [-4.3, -2.44, 21.18], [-3.44, 2.42, 21.18], [-1.72, 1.21, 19.23], [-6.02, -1.23, 19.23], [-4.3, 1.21, 19.23], [-3.44, -1.23, 19.23]], "relaxed_positions_A": [[-3.44, -1.23, 6.84], [-4.3, -2.44, 8.8], [-3.44, -1.22, 10.94], [-4.29, -2.43, 13.03], [-3.44, -1.22, 15.11], [-4.32, -2.47, 17.13], [-4.3, 1.2, 6.84], [-5.16, -0.01, 8.8], [-4.3, 1.21, 10.94], [-5.16, 0.0, 13.02], [-4.31, 1.2, 15.1], [-5.16, -0.0, 17.25], [-1.72, 1.2, 6.84], [-2.58, -0.01, 8.8], [-1.72, 1.21, 10.94], [-2.58, 0.0, 13.03], [-1.73, 1.2, 15.08], [-2.57, 0.02, 17.16], [-6.02, -1.23, 6.84], [-3.44, 2.42, 8.8], [-6.02, -1.22, 10.94], [-6.88, -2.43, 13.02], [-6.02, -1.21, 15.12], [-3.44, 2.42, 17.2], [-5.16, -0.01, 29.09], [-2.58, -0.01, 29.09], [-4.3, -2.44, 29.09], [-3.44, 2.43, 29.09], [-1.72, 1.21, 27.13], [-6.02, -1.22, 27.13], [-4.3, 1.21, 27.13], [-3.44, -1.22, 27.13], [-5.16, -0.01, 25.17], [-2.58, -0.01, 25.17], [-4.3, -2.44, 25.17], [-3.44, 2.43, 25.17], [-1.72, 1.21, 23.2], [-6.01, -1.21, 23.19], [-4.31, 1.2, 23.19], [-3.43, -1.22, 23.19], [-5.16, -0.01, 21.22], [-2.56, 0.02, 21.23], [-4.31, -2.46, 21.24], [-3.44, 2.43, 21.21], [-1.71, 1.23, 19.28], [-6.03, -1.24, 19.17], [-4.28, 1.24, 19.17], [-3.44, -1.23, 19.29]], "largest_force_eV_per_A": 0.036}, "run_times": ["structure search with the learned potential PET-MAD and D3 (48 atoms): 71 s on 16 vCPUs (AMD EPYC).", "r²SCAN+rVV10 relaxation of a slab in our DFT code, 3 runs (24 to 48 atoms): 35 to 1,702 s each on 16 vCPUs (AMD EPYC, Intel Xeon).", "r²SCAN+rVV10 single point of a slab in our DFT code, 3 runs (24 to 48 atoms): 14 to 765 s each on 16 vCPUs (AMD EPYC, Intel Xeon)."]}